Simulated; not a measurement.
{"material": "amorphous SiO₂/largely crystalline HfO₂ with an oxide layer of 50% Nb and 50% Tl", "family": "dipole layers between amorphous silica and largely crystalline hafnia", "design": {"dopant": "Nb", "codopant": "Tl", "share": 50}, "added_cations_1e14_per_cm2": {"Nb": 3.63, "Tl": 3.63}, "method": "Learned potentials made this structure. NEP89 quenched the two films, and PET-MAD relaxed them, and then, with every mass set to 25 u, melted the middle of the stack at 5000 K, held it at 3200 K for 4.5 ps, cooled it to 1400 K in 9 ps and then to 100 K, and relaxed it. r²SCAN at 500 eV (PAW, Γ point, dipole correction) then relaxed it for up to 12 steps, towards 0.12 eV/Å. Atoms tagged 0 stayed where the potentials put them, and those tagged 2 moved as one body. The undoped stacks' and crystalline oxides' values were calculated beforehand in the DFT code, with the same PAW files. A threshold shift is the vacuum step of a blank, which is the same stack with a layer of HfO₂, less this stack's.", "check_against_measurements": "This method missed its check: for six elements, differences between mean shifts were 0.32 V off, where 0.25 was allowed and predicting no change gives 0.44. That supports a large change's direction, and not its size. The other quantities are unchecked. No measured shift was compared for Nb. No measured shift was compared for Tl.", "limits": "There is no silicon channel, gate metal or fixed charge, and the layer was put at the interface by hand. The potentials have no explicit long-range electrostatics. PET-MAD's energies favour large dipoles more than r²SCAN's do, so it probably exaggerates differences between layers. The slab's free faces can set its gap. The melt's height is fixed by an assumed volume for each oxide, which the added thickness mostly repeats.", "note": "This is one small glass. Its step scatters from glass to glass by 0.6 to 1.2 V, depending on the layer, so only the mean of many is a prediction. A state's shares are as the DFT code divides it among the atoms, and another division would give other shares.", "zero_of_the_shifts": "The blank only adds HfO₂ to HfO₂, which should shift nothing, yet its vacuum step lies 0.26 ± 0.05 V from that of the stack with no layer, for an unknown cause. So the zero of these shifts is unsure by about that much, and those from the blank were mostly more negative than the measured ones.", "threshold_shift_of_all_cells_V": {"mean": -0.577, "standard_error": 0.077, "cells": 125, "mean_from_the_stack_with_no_layer": -0.313}, "r2SCAN": {"vacuum_step_hafnia_less_silica_eV": -1.042, "slab_gap_eV": 3.306, "highest_filled_state_shares": {"Si": 0.0, "O": 0.95, "Hf": 0.05, "Tl": 0.0, "Nb": 0.0}, "lowest_empty_state_shares": {"Si": 0.0, "O": 0.31, "Hf": 0.07, "Tl": 0.01, "Nb": 0.6}, "threshold_shift_V": -0.875, "largest_force_left_eV_per_angstrom": 0.103, "dopants": {"Nb": {"effective_coordination_number": 4.54, "oxygen_bond_angstrom": 1.903, "share_of_its_oxygens_on_Si": 0.1, "share_of_its_oxygens_on_Hf": 0.9}, "Tl": {"effective_coordination_number": 4.29, "oxygen_bond_angstrom": 2.732, "share_of_its_oxygens_on_Si": 0.55, "share_of_its_oxygens_on_Hf": 0.55}}, "Si_O_Si_bridges": 46, "oxygens_on_one_Si": 5, "O_O_bonds": 0}, "structure_from_the_learned_potentials": {"cell_angstrom": [10.5, 10.5, 29.0], "elements": "Si Si O O Si O Si O O O O O Si O O O Si O O O O Si O O Si O O O O O Si O O O O O O Si O O Si O O O Si O O O O O O Si O Si O O O Si O Si Si O Si Si Si Si Si O Si O Si O O O O Hf O Hf O O Hf O O Hf Hf Hf O Hf Hf O Hf O O O O O O O O Hf Hf O O O Hf Hf O Hf O O O O O Hf O O Hf Hf O O O Hf O O O O O Hf O O O Hf Hf O O O O Hf Hf Hf O O O O Tl O Nb Tl Nb Tl O O O O O O Nb Tl O O O O Nb O", "tags": "11101100101010010100111100111001100011101110011100100000011110100000011022212222111112112111122221212221221222112112221111211121112221221121212111111111111111111111", "positions_angstrom": [[10.278, 7.952, 11.06], [10.08, 4.998, 10.872], [9.611, 7.791, 9.61], [8.092, 8.083, 7.476], [0.227, 2.952, 8.795], [6.717, 7.154, 10.122], [3.524, 4.917, 7.501], [3.116, 3.634, 6.557], [3.452, 2.263, 12.957], [4.098, 6.416, 5.01], [4.138, 4.201, 11.545], [0.769, 2.7, 5.58], [2.582, 9.517, 11.627], [2.774, 8.664, 5.98], [2.64, 6.227, 7.142], [7.526, 1.931, 9.554], [5.498, 5.743, 5.642], [0.224, 4.481, 9.459], [1.29, 6.825, 5.054], [4.812, 10.078, 5.574], [5.231, 9.237, 9.801], [4.528, 5.005, 10.206], [10.494, 3.841, 11.946], [3.118, 0.136, 10.54], [6.309, 0.128, 5.768], [5.06, 5.32, 7.148], [6.221, 8.256, 12.183], [4.37, 6.572, 10.461], [3.488, 4.536, 9.061], [6.863, 2.955, 7.211], [2.055, 2.389, 6.537], [5.134, 1.42, 9.104], [3.794, 8.448, 11.757], [10.346, 6.828, 7.395], [1.585, 2.335, 8.095], [8.13, 5.674, 8.489], [2.374, 10.042, 13.169], [7.269, 1.584, 11.136], [5.95, 2.223, 11.872], [6.619, 6.899, 5.586], [10.124, 2.24, 11.653], [10.368, 1.995, 10.052], [0.202, 6.397, 11.454], [3.594, 10.123, 8.009], [2.75, 7.057, 5.749], [8.454, 5.166, 10.931], [6.076, 4.604, 9.881], [7.337, 10.472, 11.266], [6.418, 1.572, 5.009], [9.166, 7.465, 5.154], [8.524, 2.199, 11.953], [3.431, 10.082, 6.402], [10.021, 4.987, 5.643], [7.791, 7.989, 5.868], [2.642, 0.963, 6.039], [6.151, 4.342, 5.034], [6.517, 0.387, 7.353], [5.271, 7.936, 10.808], [1.122, 8.845, 11.173], [4.307, 0.014, 9.391], [4.761, 3.093, 12.555], [9.66, 3.036, 7.564], [7.283, 5.68, 9.878], [9.029, 7.041, 8.315], [10.364, 6.546, 5.784], [6.956, 3.012, 5.578], [6.589, 1.735, 8.238], [8.534, 3.008, 5.182], [9.867, 3.431, 5.989], [0.457, 1.269, 12.57], [7.557, 9.18, 12.214], [7.341, 9.453, 5.315], [6.137, 7.258, 23.985], [8.529, 9.007, 21.978], [3.329, 0.258, 23.933], [5.876, 10.16, 19.118], [5.808, 2.008, 22.174], [9.946, 0.254, 22.463], [6.136, 0.258, 23.986], [3.28, 9.009, 21.976], [6.616, 6.836, 17.644], [2.684, 6.661, 19.009], [6.935, 8.284, 16.156], [3.405, 2.213, 19.768], [3.078, 8.586, 19.749], [7.281, 9.007, 23.563], [8.58, 6.364, 17.969], [8.868, 2.098, 19.928], [4.695, 7.258, 22.459], [4.343, 0.137, 20.382], [0.359, 0.191, 18.309], [9.765, 3.845, 20.378], [2.211, 0.995, 18.513], [5.808, 5.507, 22.173], [3.279, 2.009, 21.976], [0.887, 0.255, 23.989], [3.279, 5.511, 21.976], [5.257, 3.966, 13.864], [8.577, 3.759, 23.937], [2.216, 5.277, 17.505], [2.033, 5.505, 23.564], [6.136, 3.759, 23.987], [0.557, 9.006, 22.176], [7.292, 1.03, 19.281], [7.282, 5.507, 23.564], [2.032, 2.006, 23.563], [3.17, 4.902, 15.757], [7.281, 2.007, 23.564], [0.887, 3.756, 23.991], [3.328, 3.758, 23.932], [7.618, 9.692, 13.745], [3.982, 9.357, 18.131], [8.529, 2.009, 21.979], [8.396, 5.296, 19.787], [5.798, 3.031, 16.433], [3.329, 7.258, 23.935], [9.945, 7.256, 22.464], [4.696, 3.759, 22.459], [2.974, 1.637, 15.663], [4.691, 1.785, 18.39], [2.824, 4.024, 18.952], [4.388, 5.486, 19.682], [0.557, 5.506, 22.177], [9.531, 1.759, 17.986], [4.864, 10.186, 15.15], [8.009, 0.748, 15.862], [0.556, 2.006, 22.179], [3.932, 0.605, 16.962], [4.767, 3.646, 20.419], [8.639, 3.258, 16.013], [0.889, 7.256, 23.988], [2.034, 9.004, 23.563], [9.945, 3.755, 22.464], [7.794, 3.542, 18.792], [8.578, 7.258, 23.938], [8.578, 0.256, 23.936], [4.569, 7.401, 20.396], [7.372, 2.082, 17.317], [4.696, 0.259, 22.461], [2.019, 1.406, 13.938], [5.807, 9.009, 22.173], [10.108, 0.514, 20.187], [8.529, 5.51, 21.979], [6.492, 5.804, 19.494], [2.028, 5.092, 13.342], [9.046, 8.498, 11.996], [10.404, 2.658, 16.206], [3.94, 8.046, 14.192], [6.718, 9.934, 15.436], [10.134, 9.331, 14.769], [6.633, 8.432, 18.795], [6.43, 5.772, 15.723], [4.763, 5.655, 17.638], [0.509, 0.777, 16.21], [1.137, 8.863, 19.099], [0.737, 3.941, 17.229], [10.215, 7.59, 18.386], [8.251, 4.834, 14.039], [0.764, 6.702, 17.16], [6.051, 0.302, 17.19], [0.744, 2.988, 14.577], [9.814, 6.902, 20.134], [5.072, 4.543, 15.729], [9.586, 9.152, 17.627]]}, "structure_after_r2SCAN": {"cell_angstrom": [10.5, 10.5, 29.0], "elements": "Si Si O O Si O Si O O O O O Si O O O Si O O O O Si O O Si O O O O O Si O O O O O O Si O O Si O O O Si O O O O O O Si O Si O O O Si O Si Si O Si Si Si Si Si O Si O Si O O O O Hf O Hf O O Hf O O Hf Hf Hf O Hf Hf O Hf O O O O O O O O Hf Hf O O O Hf Hf O Hf O O O O O Hf O O Hf Hf O O O Hf O O O O O Hf O O O Hf Hf O O O O Hf Hf Hf O O O O Tl O Nb Tl Nb Tl O O O O O O Nb Tl O O O O Nb O", "tags": "11101100101010010100111100111001100011101110011100100000011110100000011022212222111112112111122221212221221222112112221111211121112221221121212111111111111111111111", "positions_angstrom": [[10.338, 7.889, 11.058], [10.134, 4.944, 10.884], [9.646, 7.76, 9.614], [8.092, 8.083, 7.476], [0.233, 2.931, 8.791], [6.78, 7.106, 10.153], [3.524, 4.917, 7.501], [3.116, 3.634, 6.557], [3.65, 2.154, 12.974], [4.098, 6.416, 5.01], [4.284, 4.141, 11.584], [0.769, 2.7, 5.58], [2.651, 9.432, 11.622], [2.774, 8.664, 5.98], [2.64, 6.227, 7.142], [7.59, 1.886, 9.516], [5.498, 5.743, 5.642], [0.249, 4.45, 9.457], [1.29, 6.825, 5.054], [4.812, 10.078, 5.574], [5.276, 9.186, 9.754], [4.587, 4.939, 10.208], [10.581, 3.788, 11.946], [3.176, 0.071, 10.555], [6.309, 0.128, 5.768], [5.06, 5.32, 7.148], [6.272, 8.247, 12.17], [4.447, 6.507, 10.446], [3.523, 4.505, 9.064], [6.863, 2.955, 7.211], [2.055, 2.389, 6.537], [5.156, 1.4, 9.114], [3.866, 8.37, 11.712], [10.346, 6.828, 7.395], [1.585, 2.335, 8.095], [8.13, 5.674, 8.489], [2.499, 9.897, 13.188], [7.418, 1.495, 11.097], [6.1, 2.124, 11.824], [6.619, 6.899, 5.586], [10.285, 2.167, 11.662], [10.446, 1.951, 10.047], [0.262, 6.34, 11.449], [3.594, 10.123, 8.009], [2.75, 7.057, 5.749], [8.506, 5.098, 10.933], [6.13, 4.544, 9.854], [7.468, 10.38, 11.178], [6.418, 1.572, 5.009], [9.166, 7.465, 5.154], [8.682, 2.047, 11.955], [3.431, 10.082, 6.402], [10.021, 4.987, 5.643], [7.791, 7.989, 5.868], [2.642, 0.963, 6.039], [6.151, 4.342, 5.034], [6.517, 0.387, 7.353], [5.328, 7.892, 10.783], [1.181, 8.788, 11.167], [4.345, -0.024, 9.386], [4.942, 2.998, 12.544], [9.66, 3.036, 7.564], [7.328, 5.627, 9.894], [9.029, 7.041, 8.315], [10.364, 6.546, 5.784], [6.956, 3.012, 5.578], [6.589, 1.735, 8.238], [8.534, 3.008, 5.182], [9.867, 3.431, 5.989], [0.704, 1.28, 12.583], [7.643, 9.128, 12.186], [7.341, 9.453, 5.315], [6.663, 6.894, 24.047], [9.056, 8.642, 22.04], [3.856, -0.107, 23.994], [6.303, 9.856, 19.1], [6.334, 1.643, 22.236], [10.472, -0.11, 22.525], [6.663, -0.106, 24.047], [3.806, 8.644, 22.037], [7.12, 6.497, 17.659], [3.175, 6.33, 19.101], [7.486, 7.939, 16.104], [3.896, 1.887, 19.836], [3.585, 8.249, 19.831], [7.807, 8.642, 23.624], [9.084, 6.061, 18.028], [9.32, 1.747, 19.982], [5.221, 6.893, 22.52], [4.832, -0.228, 20.442], [0.842, -0.128, 18.372], [10.246, 3.48, 20.435], [2.68, 0.711, 18.526], [6.334, 5.142, 22.235], [3.805, 1.644, 22.038], [1.414, -0.11, 24.05], [3.805, 5.146, 22.038], [5.552, 3.777, 13.862], [9.104, 3.394, 23.999], [2.72, 4.965, 17.602], [2.559, 5.14, 23.625], [6.663, 3.394, 24.049], [1.084, 8.642, 22.237], [7.765, 0.676, 19.275], [7.808, 5.142, 23.625], [2.559, 1.641, 23.625], [3.588, 4.606, 15.818], [7.808, 1.642, 23.625], [1.413, 3.391, 24.053], [3.854, 3.393, 23.993], [7.724, 9.681, 13.699], [4.416, 9.054, 18.195], [9.055, 1.644, 22.041], [8.906, 4.96, 19.836], [6.222, 2.71, 16.43], [3.855, 6.894, 23.996], [10.471, 6.891, 22.525], [5.222, 3.394, 22.521], [3.457, 1.375, 15.63], [5.164, 1.436, 18.46], [3.331, 3.684, 19.023], [4.906, 5.142, 19.746], [1.083, 5.141, 22.238], [10.019, 1.433, 18.049], [5.175, 9.694, 15.317], [8.46, 0.35, 15.976], [1.083, 1.641, 22.24], [4.314, 0.313, 16.988], [5.277, 3.291, 20.478], [9.055, 2.948, 16.114], [1.415, 6.891, 24.05], [2.56, 8.64, 23.624], [10.471, 3.391, 22.526], [8.259, 3.2, 18.863], [9.104, 6.893, 24.0], [9.104, -0.108, 23.998], [5.084, 7.052, 20.456], [7.798, 1.767, 17.354], [5.223, -0.106, 22.522], [2.285, 1.238, 14.006], [6.334, 8.644, 22.234], [10.61, 0.186, 20.235], [9.055, 5.145, 22.04], [7.002, 5.47, 19.511], [2.146, 4.919, 13.501], [9.112, 8.406, 12.006], [10.835, 2.407, 16.342], [4.201, 7.802, 14.089], [7.082, 9.599, 15.498], [10.35, 9.141, 14.903], [7.058, 8.124, 18.736], [6.868, 5.438, 15.771], [5.209, 5.333, 17.687], [0.988, 0.536, 16.202], [1.643, 8.552, 19.175], [1.181, 3.666, 17.381], [10.738, 7.272, 18.454], [8.659, 4.543, 14.128], [1.279, 6.404, 17.216], [6.435, 0.038, 17.177], [1.108, 2.839, 14.696], [10.338, 6.552, 20.192], [5.481, 4.237, 15.752], [10.111, 8.834, 17.673]]}, "run_times": ["melt and quench of 2 cells with the learned potential PET-MAD, 64 runs (164 atoms): 2,164 to 11,485 s each on 4 vCPUs (AMD EPYC, Intel Xeon).", "r²SCAN relaxation, 126 runs (164 atoms): 118 to 1,470 s each on 16 vCPUs (AMD EPYC, Intel Xeon).", "HSE06 single point, 4 runs (164 atoms): 446 to 1,003 s each on 16 vCPUs (AMD EPYC, Intel Xeon)."]}